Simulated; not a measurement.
{"formula": "YTi2Ga4", "space_group": "I4/mmm", "property": "vacancy", "of": {"defect": "Y vacancy", "charge": 0}, "method": {"name": "r²SCAN supercell, relaxed in a fixed cell", "program": "dft", "known_error": "In 25 pure metals the vacancy's energy was 0.3 eV from the measured one on average and up to 1.1 eV off; no alloy or metallic compound was checked, and of magnetic compounds only two oxides, whose O vacancies were 0.3 and 0.9 eV too high."}, "notes": ["It is in an antiferromagnetic supercell of 56 atoms that repeats every 11.0 Å.", "In the compound the chemical potential of Y is at most its element's, and wherever it is lower, the vacancy costs less by as much.", "The remaining notes are on the crystal's structure and ground state.", "r²SCAN can give a metal moments that are too large, or that the real one lacks, and can choose the wrong order."], "structure": {"cell": {"a": 6.68, "c": 5.547}, "sites": [["Y", "2a", 0, 0, 0], ["Ti", "4d", 0, 0.5, 0.25], ["Ga", "8h", 0.3057, 0.3057, 0]], "relaxed_in": "r²SCAN", "starting_structure": "a measured one from the Crystallography Open Database"}, "values": {"formation_energy_with_its_atom_put_in_its_element_eV": 3.33, "the_same_with_no_atom_moved_eV": 3.79, "element_as": "hcp Y (space group P6_3/mmc, ferromagnetic in r²SCAN, unlike the real metal; the moments lower that metal by about 40 meV per Y atom)", "change_of_net_moment_muB": 0.0}, "ground_state": {"method": "r²SCAN", "program": "dft", "energy_above_hull_meV_per_atom": 24, "magnetic_order": "antiferromagnetic"}, "notes_on_the_results": {"notes": ["Relaxing moves the nearest atoms: 12 Ga by between 0.41 Å inwards and 0.01 Å outwards. The distances that shorten by 0.4 Å or more, to under 3.6 Å, are 4 Ga–Ga from 4.08 to 3.51 Å.", "A learned potential (PET-OMat) gave DFT its first guess, and found no other low minimum by pushing the atoms around this vacancy. From the undistorted crystal, DFT reached the same energy."]}, "run_times": {"this_property": ["The learned potential PET-OMat, relaxations of a supercell with a vacancy (55 atoms, 1 defect position): 28 s on 16 vCPUs (AMD EPYC).", "r²SCAN relaxation in a fixed cell, 3 runs (3×3×3 k-mesh, spin-polarised): from 57 s (55 atoms, 4 steps) to 1.8 min (55 atoms, 7 steps) on 16 vCPUs (Intel Xeon), summing to 4.0 min.", "r²SCAN single point, 3 runs (spin-polarised): from 36 s (14 atoms, 576 k-points) to 3.4 min (55 atoms, 144 k-points) on 16 vCPUs (Intel Xeon), summing to 4.8 min.", "r²SCAN single point (14 atoms, 108 k-points, spin-polarised): 44 s on 4 vCPUs (Intel Xeon).", "Together these used 2.5 vCPU-hours.", "Its runs, timed or not, include those on the perfect crystal, but not any shared ones behind its element's energy."]}}